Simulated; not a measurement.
{"formula": "V12ZnSn3", "space_group": "Pmmm", "property": "Bader charges", "method": {"name": "r²SCAN, with Bader's analysis of the density", "program": "our DFT code", "known_error": "In our tests on over 100 crystals, our DFT code's and VASP's mean charges of an element differed by 0.01 e in the median, and by about 0.3 e at most, in perchlorates, where our DFT code's match a calculation with all the electrons."}, "notes": ["Sites are numbered by element in the order of the structure's list, and are given only where an element's atoms differ by 0.05 e or more.", "A Bader charge is not an oxidation state: in a salt it's usually smaller, and in an alloy it also counts how the atoms share the space.", "Our own script averages the atoms' charges, and gives any maximum of the density on a bond between two like atoms of a non-metal or metalloid to those atoms.", "Electrons between the atoms, as in an electride, count as an atom's unless the density has a maximum there.", "The values leave out spin–orbit coupling.", "The remaining notes are on the crystal's structure and ground state.", "r²SCAN can give a metal moments that are too large, or that the real one lacks, and can choose the wrong order."], "caution": "The crystal's structure or ground state is in some doubt; see the notes after the results.", "structure": {"cell": {"a": 4.981, "b": 4.973, "c": 9.952}, "sites": [["V", "2m", 0, 0.2595, 0], ["V", "2n", 0, 0.2481, 0.5], ["V", "2s", 0.5, 0, 0.1206], ["V", "2s", 0.5, 0, 0.3731], ["V", "4x", 0.2537, 0.5, 0.2414], ["Zn", "1f", 0.5, 0.5, 0], ["Sn", "1h", 0.5, 0.5, 0.5], ["Sn", "2q", 0, 0, 0.2489]], "relaxed_in": "r²SCAN", "starting_structure": "a calculated one from the Alexandria database"}, "values": {"mean_charges_e": {"V": 0.4, "Zn": -1.0, "Sn": -1.28}, "charges_of_unlike_sites_e": {"V1": 0.38, "V2": 0.42, "V3": 0.38, "V4": 0.44, "V5": 0.41}, "mean_basin_volumes_Å3": {"V": 13.3, "Zn": 17.2, "Sn": 23.1}}, "ground_state": {"method": "r²SCAN", "program": "our DFT code", "energy_above_hull_meV_per_atom": 21, "magnetic_order": "antiferromagnetic"}, "notes_on_the_results": {"notes": ["The remaining notes are on the crystal's structure and ground state.", "In its magnetic order, a distortion strains the crystal by up to 0.6% and shifts atoms by up to 0.06 Å, which is averaged out in the structure that is given."]}, "run_times": {"this_property": ["Our DFT code, r²SCAN single point with Bader charges (16 atoms, 360 k-points, spin-polarised): 6.2 min on 16 vCPUs (Intel Xeon)."]}}